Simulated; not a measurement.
{"formula": "TiS3", "space_group": "P2_1/m", "property": "point defect", "of": {"defect": "Se on S's site", "site": ["S", "2e", 0.6227, 0.25, 0.8254]}, "method": {"name": "HSE06 supercell at one k-point, with the atoms held where r²SCAN+rVV10 left them after a search in PBEsol, and corrected for its size", "program": "VASP 6.6.1, with our DFT code for the band gap and the permittivities, and pydefect 0.10.1 for the correction", "known_error": "This sort of defect wasn't checked systematically, but donors' levels deeper than 0.1 eV were 0.3 eV from measured ones on average, and anion vacancies' 0.5 eV."}, "notes": ["VASP then ran HSE06 on one of the defect's structures and on the perfect cell, with the atoms held. Those are the states that were stable in r²SCAN or might become so, and the hybrid hasn't tested any other charge. The valence-band top is the perfect cell's highest level, moved by r²SCAN's step from its k-point to the true top, and the gap of 1.1 eV is HSE06's by our DFT code.", "An electron that might trap itself beside it wasn't sought. Only the nearest neighbours are listed, so longer bonds may be left out."], "caution": "Some of these results are doubtful; see the notes after them.", "structure": {"cell": {"a": 4.996, "b": 3.403, "c": 8.818, "beta": 97.44}, "sites": [["Ti", "2e", 0.2155, 0.25, 0.3476], ["S", "2e", 0.0293, 0.25, 0.822], ["S", "2e", 0.6227, 0.25, 0.8254], ["S", "2e", 0.7381, 0.25, 0.4498]], "relaxed_in": "r²SCAN+rVV10", "starting_structure": "a measured one from the Crystallography Open Database"}, "values": {"host_band_gap_eV": 1.09, "stable_charges": [0], "transition_levels": []}, "ground_state": {"method": "r²SCAN+rVV10", "program": "our DFT code", "energy_above_hull_meV_per_atom": 0, "magnetic_order": "none"}, "notes_on_the_results": {"notes": ["Charges from +2 to −2 were calculated, in a supercell of 48 atoms whose images lie 9.6 Å apart. There, at one mean-value k-point, away from Γ, VASP relaxed 15 defect structures with PBEsol, and then, with r²SCAN+rVV10, the best at each charge that the defect held. A relaxation stops, often at its first step in the second functional, once it is predicted to gain under 4 meV more in the first or 8 meV in the second, and that gain is counted. One that runs out of steps may have up to 50 meV left. The size correction (after Kumagai and Oba) uses a static permittivity of 7 to 21 by axis, from our DFT code's perturbation theory with r²SCAN. That functional gives this crystal a direct gap of only 0.52 eV, so the permittivity is a rough one, from a coarse k-mesh that avoids the points of high symmetry. Of three sites it is on the one that is lowest at a charge of 0, by 0.01 and 0.03 eV in PBEsol. Its other charges were started only there, and on another site its levels may differ.", "The defect is neutral at every Fermi level, with no level found in the gap. No positive state was found to be stable in the gap. No negative state was found to be stable in the gap.", "Counting from the valence-band top, the study from r²SCAN+rVV10's energies, in the same gap, has no level in the gap.", "At a charge of 0, it has 1 S at 2.17 Å and 2 Ti at 2.63 Å, where S had 1 S at 2.04 Å and 2 Ti at 2.49 Å.", "The remaining notes are on the crystal's structure and ground state.", "Learned potentials relaxed some other structures of this formula and put them higher, and DFT didn't calculate them, so one may still be lower.", "In r²SCAN+rVV10, a gap as narrow as this crystal's is often half the real one, or less."]}, "run_times": {"this_property": ["Our DFT code, r²SCAN single point, 2 runs (8 atoms): 4 s (72 k-points) and 7 s (288 k-points) on 4 vCPUs.", "Our DFT code, r²SCAN single point with band energies, 4 runs (8 atoms, 150 k-points): from 5 s (bands at 4 k-points) to 11 s (bands at 244 k-points) on 4 vCPUs, summing to 31 s.", "Our DFT code, HSE06 single point with band energies (8 atoms, 120 k-points, bands at 2 k-points): 48 s on 16 vCPUs (AMD EPYC).", "Our DFT code, r²SCAN DFPT permittivity and Born charges with their ground state (8 atoms, 70 k-points): 3.3 min on 4 vCPUs (Intel Xeon 6975P-C).", "Our DFT code, r²SCAN DFPT Γ-point phonons with their ground state (8 atoms, 70 k-points): 9.9 min on 4 vCPUs (Intel Xeon 6975P-C).", "pydefect, finite-size charge corrections, 12 runs: 2 to 3 s each on 4 vCPUs (AMD EPYC), summing to 28 s.", "Its runs, timed or not, include those on the perfect crystal, and the semilocal search for the defect's structures."]}}